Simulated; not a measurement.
{"formula": "LaYRh2B2N2", "space_group": "P4mm", "property": "Bader charges", "method": {"name": "r²SCAN, with Bader's analysis of the density", "program": "our DFT code", "known_error": "In our tests on over 100 crystals, our DFT code's and VASP's mean charges of an element differed by 0.01 e in the median, and by about 0.3 e at most, in perchlorates, where our DFT code's match a calculation with all the electrons."}, "notes": ["Sites are numbered by element in the order of the structure's list, and are given only where an element's atoms differ by 0.05 e or more.", "A Bader charge is not an oxidation state: in a salt it's usually smaller, and in an alloy it also counts how the atoms share the space.", "Our own script averages the atoms' charges, and gives any maximum of the density on a bond between two like atoms of a non-metal or metalloid to those atoms.", "Electrons between the atoms, as in an electride, count as an atom's unless the density has a maximum there."], "values": {"mean_charges_e": {"La": 1.77, "Y": 1.94, "Rh": -0.56, "B": 0.76, "N": -2.05}, "charges_of_unlike_sites_e": {"B1": 0.78, "B2": 0.73}, "mean_basin_volumes_Å3": {"La": 18.4, "Y": 14.3, "Rh": 16.1, "B": 5.5, "N": 15.6}}, "structure": {"cell": {"a": 3.804, "c": 7.407}, "sites": [["La", "1a", 0, 0, 0], ["Y", "1b", 0.5, 0.5, 0.34], ["Rh", "2c", 0.5, 0, 0.6683], ["B", "1a", 0, 0, 0.5249], ["B", "1b", 0.5, 0.5, 0.822], ["N", "1a", 0, 0, 0.3272], ["N", "1b", 0.5, 0.5, 0.0223]], "relaxed_in": "r²SCAN", "starting_structure": "a calculated one from the Open Quantum Materials Database"}, "ground_state": {"method": "r²SCAN", "program": "our DFT code", "energy_above_hull_meV_per_atom": 34, "magnetic_order": "none"}, "run_times": {"this_property": ["Our DFT code, r²SCAN single point with Bader charges (8 atoms, 810 k-points): 30 s on 4 vCPUs (AMD EPYC)."]}}